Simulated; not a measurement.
{"formula": "Ba4Ge5Si2", "space_group": "P2/m", "property": "electric field gradients and quadrupole couplings", "method": {"name": "r²SCAN", "program": "dft", "known_error": "In our tests on 74 crystals, 83 quadrupole couplings of various elements lay typically 10% from the measured ones, and within 25% four times in five, though small ones can be far off."}, "notes": ["The gradients are for atoms at rest. Vzz is the tensor's principal value of largest size. A coupling is the size of eQVzz/h, for the isotope's tabulated quadrupole moment Q (Stone, IAEA, INDC(NDS)-0833, 2021). A site's number counts its element's sites in the structure's order."], "caution": "Some of these results are doubtful; see the notes after them.", "values": {"sites": {"Ba1": {"Vzz_1e21_V_per_m2": 6.01, "asymmetry": 0.25, "Vzz_axis": "at 78° to its shortest bond (to Ge)", "isotope": "137Ba", "quadrupole_coupling_size_MHz": 34.3, "highest_NQR_line_MHz": 17.3}, "Ba2": {"Vzz_1e21_V_per_m2": -5.78, "asymmetry": 0.31, "Vzz_axis": "along b", "isotope": "137Ba", "quadrupole_coupling_size_MHz": 33.0, "highest_NQR_line_MHz": 16.7}, "Ge1": {"Vzz_1e21_V_per_m2": -26.1, "asymmetry": 0.38, "isotope": "73Ge", "quadrupole_coupling_size_MHz": 124, "highest_NQR_line_MHz": 20.4}, "Ge2": {"Vzz_1e21_V_per_m2": -9.88, "asymmetry": 0.13, "isotope": "73Ge", "quadrupole_coupling_size_MHz": 46.8, "highest_NQR_line_MHz": 7.79}, "Ge3": {"Vzz_1e21_V_per_m2": -11.1, "asymmetry": 0.23, "isotope": "73Ge", "quadrupole_coupling_size_MHz": 52.6, "highest_NQR_line_MHz": 8.72}, "Si": {"Vzz_1e21_V_per_m2": 0.93, "asymmetry": 0.97}}}, "structure": {"cell": {"a": 7.445, "b": 5.079, "c": 8.241, "beta": 93.54}, "sites": [["Ba", "2m", 0.2287, 0, 0.3568], ["Ba", "2m", 0.27, 0, 0.8664], ["Ge", "1b", 0, 0.5, 0], ["Ge", "2n", 0.0931, 0.5, 0.6367], ["Ge", "2n", 0.3948, 0.5, 0.1197], ["Si", "2n", 0.4213, 0.5, 0.6198]], "relaxed_in": "r²SCAN", "starting_structure": "a calculated one from the Alexandria database"}, "ground_state": {"method": "r²SCAN", "program": "dft", "energy_above_hull_meV_per_atom": 92, "magnetic_order": "none"}, "notes_on_the_results": {"notes": ["At Ge1, Ge2, Ge3 and Si, a coarser mesh of k-points may change the gradient by up to a quarter, or by 0.04 × 10²¹ V/m² where it is small.", "Where the asymmetry is near 1, Vzz's sign and axis say little."]}, "run_times": {"this_property": ["r²SCAN single point with electric field gradients, 2 runs (11 atoms): 13 s (280 k-points) and 21 s (630 k-points) on 16 vCPUs (AMD EPYC)."]}}